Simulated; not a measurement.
{"formula": "Ca2Rh3CuAs4", "space_group": "P-4m2", "property": "Bader charges", "method": {"name": "r²SCAN, with Bader's analysis of the density", "program": "our DFT code", "known_error": "In our tests on over 100 crystals, our DFT code's and VASP's mean charges of an element differed by 0.01 e in the median, and by about 0.3 e at most, in perchlorates, where our DFT code's match a calculation with all the electrons."}, "notes": ["Sites are numbered by element in the order of the structure's list, and are given only where an element's atoms differ by 0.05 e or more.", "A Bader charge is not an oxidation state: in a salt it's usually smaller, and in an alloy it also counts how the atoms share the space.", "Our own script averages the atoms' charges, and gives any maximum of the density on a bond between two like atoms of a non-metal or metalloid to those atoms.", "Electrons between the atoms, as in an electride, count as an atom's unless the density has a maximum there."], "values": {"mean_charges_e": {"Ca": 1.43, "Rh": -0.52, "Cu": 0.13, "As": -0.36}, "charges_of_unlike_sites_e": {"Rh1": -0.45, "Rh2": -0.55, "As1": -0.16, "As2": -0.18, "As3": -0.55}, "mean_basin_volumes_Å3": {"Ca": 13.6, "Rh": 19.7, "Cu": 14.4, "As": 19.9}}, "structure": {"cell": {"a": 4.295, "c": 9.769}, "sites": [["Ca", "2g", 0, 0.5, 0.252], ["Rh", "1a", 0, 0, 0], ["Rh", "2g", 0, 0.5, 0.6181], ["Cu", "1b", 0.5, 0.5, 0], ["As", "1c", 0.5, 0.5, 0.5], ["As", "1d", 0, 0, 0.5], ["As", "2g", 0, 0.5, 0.868]], "relaxed_in": "r²SCAN", "starting_structure": "a calculated one from the Alexandria database"}, "ground_state": {"method": "r²SCAN", "program": "our DFT code", "energy_above_hull_meV_per_atom": 106, "magnetic_order": "none"}, "run_times": {"this_property": ["Our DFT code, r²SCAN single point with Bader charges (10 atoms, 486 k-points): 46 s on 4 vCPUs (AMD EPYC)."]}}